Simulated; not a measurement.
{"formula": "K3In4Br8", "space_group": "C2/m", "property": "orbital make-up of the electronic states", "method": {"name": "r²SCAN+rVV10, with Löwdin's projections of the states", "program": "our DFT code", "known_error": "In our tests on 61 crystals, our DFT code and VASP agreed within 0.05 eV on a centre and 1 point on a share nine times in ten, but another choice of orbitals often changes a share by 10 to 60% of itself, and typically moves a centre by 0.1 eV, or by 0.3 for an early metal's d and 0.7 for a metal's p."}, "notes": ["Our DFT code projects the states on free atoms' orbitals, made orthogonal by Löwdin's method, and our own script averages over energy, so counts and shares are approximate.", "A shell's centre is the mean energy of the middle 80% of its filled states, over all its element's atoms, and its marks are the means around their 10% and 90% points. Its count includes its share of the bonds, so a formally empty shell has one too.", "Energies are from the valence-band top, and states are counted down to −17 eV. A shell may have gaps between its marks, so its centre is a mean and needn't be a level. Weight in a distant band can pull a mark far out, and the centre too.", "The shares of the highest filled and the lowest empty state are means over any states that are degenerate with them. Those within 0.3 eV can differ, since a flatter band nearby can outweigh that state.", "The rest of the states lies in shells that aren't named, such as most elements' outer s, or in no orbital, as between the atoms. Most metals' empty p shells aren't projected on, so their neighbours' counts and shares take in part of that weight.", "These states are calculated without spin–orbit coupling, which would split Br 4p and In 5p.", "The remaining notes are on the crystal's structure and ground state.", "r²SCAN+rVV10 can choose the wrong magnetic order, or give one to a crystal that really has none."], "caution": "The crystal's structure or ground state is in some doubt; see the notes after the results.", "structure": {"cell": {"a": 13.023, "b": 13.034, "c": 9.199, "beta": 134.88}, "sites": [["K", "2a", 0, 0, 0], ["K", "4f", 0.25, 0.25, 0.5], ["In", "2b", 0, 0.5, 0], ["In", "2c", 0, 0, 0.5], ["In", "4e", 0.25, 0.25, 0], ["Br", "4g", 0, 0.2479, 0], ["Br", "4h", 0, 0.2257, 0.5], ["Br", "4i", 0.2238, 0, 0.4978], ["Br", "4i", 0.2239, 0, 0.9514]], "relaxed_in": "r²SCAN+rVV10", "starting_structure": "a calculated one from the Alexandria database"}, "values": {"filled_shells": {"K 3p": {"electrons_per_atom": 6.0, "centre_eV": -13.98, "lower_mark_eV": -14.1, "upper_mark_eV": -13.9}, "In 5s": {"electrons_per_atom": 1.8, "centre_eV": -3.46, "lower_mark_eV": -5.8, "upper_mark_eV": -0.6}, "In 5p": {"electrons_per_atom": 0.9, "centre_eV": null, "lower_mark_eV": null, "upper_mark_eV": -2.8}, "Br 4p": {"electrons_per_atom": 5.5, "centre_eV": -3.28, "lower_mark_eV": -4.6, "upper_mark_eV": -2.3}}, "shares_within_0.3_eV_of_the_valence_band_top_percent": {"Br 4p": 48, "In 5s": 47, "the rest": 5}, "shares_within_0.3_eV_of_the_conduction_band_bottom_percent": {"In 5s": 51, "Br 4p": 43, "the rest": 6}, "shares_of_the_highest_filled_state_percent": {"Br 4p": 49, "In 5s": 47, "the rest": 4}, "shares_of_the_lowest_empty_state_percent": {"In 5s": 50, "Br 4p": 42, "the rest": 8}}, "ground_state": {"method": "r²SCAN+rVV10", "program": "our DFT code", "energy_above_hull_meV_per_atom": 91, "magnetic_order": "antiferromagnetic"}, "notes_on_the_results": {"notes": ["Part of In 5p lies far down, among the s bands, which pull its lower mark down to −15.6 eV, and can pull its centre too, which comes out at −5.58 eV, so neither is given as a value.", "The highest energy at which K 3p holds most of the states is −13.82 eV, and the next band begins 7.70 eV above that.", "The remaining notes are on the crystal's structure and ground state.", "In r²SCAN+rVV10, a gap as narrow as this crystal's is often half the real one, or less."]}, "run_times": {"this_property": ["Our DFT code, r²SCAN+rVV10 single point with density of states (30 atoms, 48 k-points, 180-point k-mesh for the density of states, spin-polarised): 4.6 min on 16 vCPUs (Intel Xeon)."]}}